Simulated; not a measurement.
{"material": "amorphous Hf₀.₉P₀.₁O₂.₀₅ on monolayer MoS₂", "family": "amorphous insulators on monolayer channels", "design": {"channel": "MoS2", "host": "Hf", "guest": "P", "share": 0.1, "nitrogen": 0}, "what": "one periodic stack of amorphous Hf₀.₉P₀.₁O₂.₀₅ and monolayer MoS₂, with two interfaces", "formula": "Hf33Mo12H8O80P4S24", "method": "A stack is periodic, with one perfect trigonal prismatic sheet of 12 formula units between the two faces of a film of the insulator. The film was melted and quenched alone by the learned potential PET-MAD, with every mass set to 25 u, and four hydrogens on each face, which extra anions balance (two H₂O in an oxide). Restraints kept it within 21 Å, the anions apart, and each hydrogen on an anion near its face. That potential, with D3's dispersion, laid the sheet on the film and set the stack's height. Then r²SCAN+rVV10 relaxed its atoms for up to about eight steps at Γ, and r²SCAN at one other k-point lined up the sheet and the film's middle by the potentials at their atoms. The insulator's edges are medians over 6 cells of the glass alone, which PET-MAD quenched and r²SCAN relaxed. They are from PBE0 with 1/ε∞ of exact exchange, in one snapshot of PET-MAD's zero-point and 300 K vibrations. The sheet is cut from the 2H crystal, as r²SCAN+rVV10 relaxes that. Its edges are the free sheet's in HSE06, each moved as spin–orbit coupling moves r²SCAN's. The code is our DFT code, but for the crystal, the spin–orbit shifts and the glass's ε∞, which are VASP's.", "check_against_measurements": {"summary": "This method failed its check, against 20 barriers for holes by photoemission on MoS₂ and WS₂ of one or more layers. A change of insulator was 1.31 eV off (root mean square), where 0.5 was allowed and predicting no change gives 1.28. The values were 1.0 eV off, and the worst, one each of TiO₂ and ZnO, 2.5 eV. Three changes of channel on silica were 0.95 eV off, against 0.57. Six conduction edges by internal photoemission were from 0.4 eV too low to 1.4 eV too high. These figures are from before hydrogen was tethered to the anions in the melt. The channel's gap, which the barrier for electrons subtracts, is unchecked, as are the density, the permittivity and the bonds.", "properties": {}}, "caveats": ["The barriers rest on the dipoles of the film's faces, which the potential and the assumed amount of hydrogen set, and the standard errors leave that out. The potential feels no long-range field, and nothing keeps a film unpolarised. So a stack's barriers are for the film's middle, between faces whose own can differ by 2 eV. An insulator that is grown on a sheet may meet it quite differently, and its screening of the sheet's gap isn't included.", "A stack has a gap if r²SCAN gives it over 0.3 eV at its one k-point. The others are averaged in, and the mean is unsound if they are the majority.", "By our own rule, a cell is partly crystallised if its cations' strongest Bragg peak is over half a perfect crystal's. Glassy ones have 0.15 to 0.4 of it, and some lie between.", "The hybrid's gaps of these glasses can miss those of real films by about 2 eV either way. Silica's is 9.9 eV against a measured 8.9 (Afanas'ev and Stesmans, 2000).", "The quick quench leaves defects in some films, such as molecules of water, or silicon with under four anions."], "against_photoemission": "This very pair wasn't compared. In the check's HfO₂ on multilayer MoS₂, the barrier for holes is 0.19 eV above the median of 2 series of measurements (whose values span 0.2 eV). This design may miss by another amount.", "this_stack": {"electron_barrier_ev": 2.152, "hole_barrier_ev": 2.157, "r2scan_gap_at_one_k_point_ev": 2.086}, "mean_of_all_stacks": {"electron_barrier_ev": 2.424, "hole_barrier_ev": 1.885, "percent_with_a_gap": 100.0}, "partly_crystallised": false, "strongest_bragg_peak_of_the_cations": 0.318, "closest_pair_across_without_hydrogen": {"atoms": "S–O", "angstrom": 2.82}, "hydrogens_on_no_anion": 0, "oxygens_with_two_or_more_hydrogens": 0, "quench_ps": 14.1, "structure_from_learned_potential": {"lattice_angstrom": [[11.0, 0.0, 0.0], [-5.5, 9.526, 0.0], [0.0, 0.0, 24.205]], "sites_fractional": [["Mo", 0.1868, 0.6778, 0.0687], ["S", 0.8548, 0.345, 0.004], ["S", 0.8522, 0.3423, 0.1318], ["Mo", 0.3557, 0.0108, 0.0672], ["S", 0.0211, 0.6771, 0.0038], ["S", 0.0213, 0.6809, 0.1326], ["Mo", 0.1885, 0.1797, 0.0677], ["S", 0.8521, 0.844, 0.0031], ["S", 0.8541, 0.8451, 0.1314], ["Mo", 0.3538, 0.5117, 0.0694], ["S", 0.0212, 0.1797, 0.0037], ["S", 0.0209, 0.1773, 0.1313], ["Mo", 0.5204, 0.8454, 0.0675], ["S", 0.1878, 0.5118, 0.0048], ["S", 0.1859, 0.5117, 0.1337], ["Mo", 0.5209, 0.344, 0.0686], ["S", 0.1889, 0.0128, 0.004], ["S", 0.188, 0.0106, 0.13], ["Mo", 0.6868, 0.6781, 0.0679], ["S", 0.3562, 0.3472, 0.0051], ["S", 0.3537, 0.3434, 0.1328], ["Mo", 0.8527, 0.0112, 0.0674], ["S", 0.5193, 0.6772, 0.0038], ["S", 0.5221, 0.6809, 0.1323], ["Mo", 0.6865, 0.1769, 0.0674], ["S", 0.3526, 0.8425, 0.0034], ["S", 0.3533, 0.8452, 0.1324], ["Mo", 0.8545, 0.5113, 0.0683], ["S", 0.5213, 0.1788, 0.0033], ["S", 0.5204, 0.1767, 0.1322], ["Mo", 0.0195, 0.8439, 0.067], ["S", 0.6873, 0.5109, 0.0042], ["S", 0.6873, 0.512, 0.1326], ["Mo", 0.021, 0.3454, 0.0685], ["S", 0.6867, 0.0116, 0.0028], ["S", 0.6866, 0.0117, 0.1317], ["O", 0.0861, 0.3018, 0.3955], ["O", 0.1075, 0.9585, 0.4255], ["Hf", 0.3829, 0.8875, 0.6152], ["O", 0.7835, 0.8055, 0.4052], ["O", 0.3702, 0.3161, 0.428], ["Hf", 0.5568, 0.3168, 0.4121], ["O", 0.1778, 0.7517, 0.5979], ["Hf", 0.3078, 0.1504, 0.6325], ["Hf", 0.6382, 0.6606, 0.4593], ["O", 0.5535, 0.9217, 0.8811], ["O", 0.5131, 0.9516, 0.5425], ["Hf", 0.5602, 0.6104, 0.3105], ["O", 0.7068, 0.5189, 0.4518], ["O", 0.9951, 0.7044, 0.5063], ["P", 0.6932, 0.71, 0.5988], ["O", 0.0274, 0.4862, 0.3474], ["Hf", 0.2051, 0.8779, 0.2639], ["O", 0.7977, 0.9755, 0.8491], ["O", 0.0592, 0.3488, 0.856], ["O", 0.275, 0.7561, 0.7598], ["O", 0.6049, 0.9213, 0.7795], ["O", 0.0948, 0.3393, 0.7502], ["O", 0.8955, 0.4752, 0.5604], ["O", 0.3658, 0.6942, 0.5705], ["O", 0.7304, 0.1552, 0.8348], ["O", 0.9733, 0.6595, 0.397], ["O", 0.487, 0.234, 0.3395], ["Hf", 0.3685, 0.3299, 0.5143], ["Hf", 0.4242, 0.7071, 0.7504], ["O", 0.5799, 0.8168, 0.4575], ["O", 0.2457, 0.8928, 0.3458], ["O", 0.449, 0.8502, 0.3723], ["O", 0.2738, 0.109, 0.5343], ["O", 0.4513, 0.5217, 0.245], ["O", 0.7474, 0.5149, 0.7252], ["Hf", 0.9313, 0.0235, 0.5842], ["O", 0.8944, 0.1804, 0.5456], ["O", 0.3954, 0.3038, 0.7914], ["O", 0.6533, 0.8156, 0.3102], ["O", 0.9216, 0.3568, 0.4567], ["O", 0.6279, 0.7428, 0.7184], ["O", 0.5073, 0.8915, 0.6747], ["Hf", 0.9814, 0.6807, 0.5927], ["O", 0.7052, 0.5571, 0.3133], ["O", 0.9905, 0.7612, 0.2987], ["Hf", 0.8825, 0.5567, 0.3218], ["O", 0.1, 0.122, 0.6305], ["O", 0.996, 0.0351, 0.505], ["O", 0.0394, 0.9175, 0.8903], ["O", 0.9956, 0.8154, 0.7691], ["O", 0.7673, 0.3825, 0.3805], ["O", 0.9886, 0.6391, 0.6864], ["Hf", 0.9125, 0.2898, 0.7955], ["O", 0.4448, 0.5404, 0.4962], ["Hf", 0.3262, 0.5207, 0.6134], ["O", 0.4448, 0.0943, 0.5989], ["O", 0.7324, 0.8651, 0.6126], ["O", 0.3709, 0.5564, 0.8036], ["Hf", 0.111, 0.9214, 0.5025], ["O", 0.1144, 0.413, 0.6128], ["Hf", 0.1827, 0.8561, 0.7386], ["Hf", 0.6657, 0.917, 0.3804], ["O", 0.3519, 0.3432, 0.5988], ["Hf", 0.7964, 0.7208, 0.7267], ["O", 0.7633, 0.7286, 0.8107], ["O", 0.0728, 0.1191, 0.793], ["O", 0.2391, 0.1889, 0.7112], ["O", 0.1535, 0.022, 0.2467], ["O", 0.9875, 0.0285, 0.3352], ["P", 0.6643, 0.9907, 0.8394], ["Hf", 0.9492, 0.9334, 0.8262], ["O", 0.5331, 0.2968, 0.5042], ["O", 0.545, 0.6065, 0.6123], ["O", 0.9355, 0.2512, 0.2938], ["O", 0.3071, 0.0472, 0.7743], ["O", 0.2051, 0.6837, 0.2766], ["O", 0.5055, 0.5703, 0.3905], ["P", 0.3614, 0.1929, 0.7475], ["O", 0.2542, 0.3052, 0.8901], ["O", 0.7295, 0.7103, 0.5378], ["O", 0.1734, 0.3278, 0.2497], ["O", 0.7927, 0.6793, 0.635], ["Hf", 0.4701, 0.0479, 0.3386], ["Hf", 0.0476, 0.1178, 0.2636], ["O", 0.9203, 0.4648, 0.7677], ["P", 0.8733, 0.4963, 0.7122], ["Hf", 0.7077, 0.9564, 0.6987], ["O", 0.8409, 0.1313, 0.744], ["O", 0.8289, 0.0907, 0.4189], ["O", 0.4095, 0.9956, 0.2613], ["Hf", 0.2391, 0.3539, 0.8131], ["O", 0.4628, 0.2217, 0.6997], ["O", 0.2581, 0.6219, 0.4394], ["O", 0.0055, 0.877, 0.5798], ["Hf", 0.0304, 0.1524, 0.7099], ["Hf", 0.9186, 0.3264, 0.602], ["O", 0.25, 0.9485, 0.6667], ["O", 0.5157, 0.1197, 0.4302], ["O", 0.1921, 0.3399, 0.4943], ["Hf", 0.1215, 0.4645, 0.2783], ["Hf", 0.8722, 0.2698, 0.3745], ["O", 0.8407, 0.3764, 0.672], ["Hf", 0.452, 0.0849, 0.5115], ["Hf", 0.9929, 0.2045, 0.4716], ["Hf", 0.2858, 0.4492, 0.4162], ["O", 0.9331, 0.4793, 0.2512], ["Hf", 0.891, 0.5238, 0.4622], ["Hf", 0.9713, 0.861, 0.3691], ["O", 0.8598, 0.019, 0.2296], ["O", 0.3379, 0.5825, 0.687], ["O", 0.6773, 0.0953, 0.3427], ["Hf", 0.2438, 0.7038, 0.3627], ["Hf", 0.3977, 0.771, 0.4948], ["O", 0.2898, 0.8888, 0.489], ["O", 0.2853, 0.5424, 0.3375], ["O", 0.8672, 0.1251, 0.6459], ["O", 0.8888, 0.9355, 0.711], ["H", 0.3582, 0.4386, 0.2412], ["H", 0.7837, 0.9442, 0.2505], ["H", 0.8579, 0.2024, 0.2683], ["H", 0.8973, 0.4717, 0.2142], ["H", 0.3299, 0.2889, 0.8991], ["H", 0.1141, 0.9691, 0.9161], ["H", 0.0558, 0.322, 0.8942], ["H", 0.6745, 0.7125, 0.8247]]}, "structure_after_r2scan": {"lattice_angstrom": [[11.0, 0.0, 0.0], [-5.5, 9.526, 0.0], [0.0, 0.0, 24.205]], "sites_fractional": [["Mo", 0.228, 0.631, 0.0654], ["S", 0.8956, 0.297, 0.0015], ["S", 0.8931, 0.2955, 0.1307], ["Mo", 0.3957, 0.9625, 0.0653], ["S", 0.0599, 0.6297, 0.0011], ["S", 0.0622, 0.6312, 0.1302], ["Mo", 0.2278, 0.1291, 0.0676], ["S", 0.8924, 0.7955, 0.0018], ["S", 0.8936, 0.796, 0.131], ["Mo", 0.3942, 0.4628, 0.0665], ["S", 0.0614, 0.1301, 0.0029], ["S", 0.0599, 0.1301, 0.131], ["Mo", 0.56, 0.7952, 0.0641], ["S", 0.2278, 0.4635, 0.0018], ["S", 0.2282, 0.4662, 0.1306], ["Mo", 0.5609, 0.2951, 0.0669], ["S", 0.2278, 0.9638, 0.002], ["S", 0.2293, 0.9591, 0.1304], ["Mo", 0.7273, 0.6292, 0.0662], ["S", 0.3942, 0.2948, 0.003], ["S", 0.3947, 0.2965, 0.1318], ["Mo", 0.8929, 0.9622, 0.0664], ["S", 0.5603, 0.6269, 0.0008], ["S", 0.5613, 0.6312, 0.1298], ["Mo", 0.7272, 0.1288, 0.0653], ["S", 0.3934, 0.7961, 1.0], ["S", 0.3956, 0.7962, 0.1298], ["Mo", 0.8945, 0.4632, 0.0661], ["S", 0.5614, 0.1303, 0.001], ["S", 0.5615, 0.1277, 0.1306], ["Mo", 0.06, 0.7961, 0.0657], ["S", 0.727, 0.4618, 0.002], ["S", 0.7277, 0.4628, 0.131], ["Mo", 0.0615, 0.2976, 0.0666], ["S", 0.7286, 0.963, 0.0003], ["S", 0.7229, 0.9596, 0.1289], ["O", 0.071, 0.3152, 0.3959], ["O", 0.0952, 0.9723, 0.4256], ["Hf", 0.3687, 0.8986, 0.6158], ["O", 0.7732, 0.8204, 0.4055], ["O", 0.3597, 0.3332, 0.4277], ["Hf", 0.5425, 0.3281, 0.4114], ["O", 0.1627, 0.7639, 0.5976], ["Hf", 0.2934, 0.1619, 0.632], ["Hf", 0.6267, 0.6749, 0.4599], ["O", 0.5486, 0.9424, 0.8831], ["O", 0.4997, 0.9643, 0.5423], ["Hf", 0.5445, 0.6232, 0.3117], ["O", 0.6932, 0.5318, 0.4521], ["O", 0.9795, 0.7192, 0.5064], ["P", 0.6827, 0.7241, 0.6003], ["O", 0.0132, 0.4995, 0.3489], ["Hf", 0.1919, 0.8817, 0.2625], ["O", 0.7917, 0.9973, 0.85], ["O", 0.0503, 0.3629, 0.8577], ["O", 0.2644, 0.7703, 0.7603], ["O", 0.5963, 0.9396, 0.781], ["O", 0.088, 0.3546, 0.7518], ["O", 0.8845, 0.4895, 0.5603], ["O", 0.3531, 0.7083, 0.5719], ["O", 0.7218, 0.1747, 0.8351], ["O", 0.9595, 0.6725, 0.3968], ["O", 0.4689, 0.2423, 0.3394], ["Hf", 0.3574, 0.3446, 0.5146], ["Hf", 0.4133, 0.7202, 0.7508], ["O", 0.5683, 0.8304, 0.4592], ["O", 0.2288, 0.902, 0.3452], ["O", 0.4322, 0.86, 0.3743], ["O", 0.2606, 0.1234, 0.5342], ["O", 0.4349, 0.5322, 0.2463], ["O", 0.7423, 0.5346, 0.7278], ["Hf", 0.9185, 0.0383, 0.5842], ["O", 0.8839, 0.1971, 0.5462], ["O", 0.381, 0.3164, 0.7893], ["O", 0.6402, 0.8287, 0.311], ["O", 0.9042, 0.3679, 0.4569], ["O", 0.6172, 0.7588, 0.7206], ["O", 0.4958, 0.9045, 0.6751], ["Hf", 0.967, 0.6952, 0.5924], ["O", 0.689, 0.5693, 0.3164], ["O", 0.9772, 0.7719, 0.2983], ["Hf", 0.8677, 0.569, 0.3212], ["O", 0.0874, 0.1398, 0.6297], ["O", 0.9827, 0.0491, 0.5051], ["O", 0.0424, 0.9493, 0.8928], ["O", 0.9869, 0.8368, 0.7711], ["O", 0.7515, 0.3943, 0.38], ["O", 0.9841, 0.6622, 0.6893], ["Hf", 0.9051, 0.3074, 0.7966], ["O", 0.4347, 0.5556, 0.4986], ["Hf", 0.3163, 0.5344, 0.6138], ["O", 0.4293, 0.1046, 0.5988], ["O", 0.7212, 0.8789, 0.6139], ["O", 0.3614, 0.5704, 0.8045], ["Hf", 0.0976, 0.936, 0.5025], ["O", 0.1036, 0.4268, 0.6131], ["Hf", 0.1694, 0.8671, 0.7387], ["Hf", 0.6499, 0.9284, 0.3814], ["O", 0.3417, 0.3565, 0.5995], ["Hf", 0.7869, 0.7398, 0.7289], ["O", 0.755, 0.749, 0.813], ["O", 0.0629, 0.1362, 0.7943], ["O", 0.2209, 0.1903, 0.7111], ["O", 0.1384, 0.0195, 0.2366], ["O", 0.9919, 0.0429, 0.3309], ["P", 0.6574, 0.0108, 0.8406], ["Hf", 0.9431, 0.9535, 0.8287], ["O", 0.5196, 0.3086, 0.5038], ["O", 0.5344, 0.6216, 0.6142], ["O", 0.914, 0.2734, 0.2939], ["O", 0.2978, 0.059, 0.7745], ["O", 0.1899, 0.6911, 0.277], ["O", 0.4924, 0.5891, 0.3917], ["P", 0.3473, 0.2025, 0.747], ["O", 0.249, 0.3194, 0.8921], ["O", 0.7181, 0.7225, 0.5392], ["O", 0.1581, 0.334, 0.2517], ["O", 0.7816, 0.6931, 0.6367], ["Hf", 0.4528, 0.0565, 0.3391], ["Hf", 0.0472, 0.1241, 0.258], ["O", 0.9168, 0.4848, 0.7693], ["P", 0.8688, 0.5178, 0.7143], ["Hf", 0.6963, 0.9735, 0.7003], ["O", 0.8328, 0.1504, 0.7446], ["O", 0.8173, 0.1017, 0.4183], ["O", 0.3954, 0.0013, 0.2616], ["Hf", 0.2305, 0.368, 0.8153], ["O", 0.449, 0.2345, 0.699], ["O", 0.244, 0.6334, 0.4404], ["O", 0.9942, 0.8932, 0.5807], ["Hf", 0.0188, 0.1689, 0.7098], ["Hf", 0.908, 0.3418, 0.6029], ["O", 0.2372, 0.9592, 0.6671], ["O", 0.4993, 0.1304, 0.4297], ["O", 0.1795, 0.3518, 0.4941], ["Hf", 0.1033, 0.4706, 0.2801], ["Hf", 0.8543, 0.2802, 0.3743], ["O", 0.8374, 0.4004, 0.6732], ["Hf", 0.4374, 0.0962, 0.5114], ["Hf", 0.9786, 0.2186, 0.4718], ["Hf", 0.27, 0.4608, 0.4165], ["O", 0.9246, 0.5012, 0.2495], ["Hf", 0.877, 0.5372, 0.4627], ["Hf", 0.9602, 0.8736, 0.369], ["O", 0.8502, 0.052, 0.2334], ["O", 0.3266, 0.5953, 0.6876], ["O", 0.6599, 0.1048, 0.344], ["Hf", 0.2261, 0.7131, 0.3638], ["Hf", 0.3853, 0.783, 0.4956], ["O", 0.2751, 0.9004, 0.4895], ["O", 0.2696, 0.552, 0.3382], ["O", 0.8546, 0.1406, 0.6465], ["O", 0.8776, 0.9523, 0.7113], ["H", 0.3419, 0.4493, 0.2421], ["H", 0.771, 0.9707, 0.2503], ["H", 0.8591, 0.1929, 0.2689], ["H", 0.8609, 0.4491, 0.2199], ["H", 0.3331, 0.3233, 0.9057], ["H", 0.1325, 0.0122, 0.9087], ["H", 0.0455, 0.3386, 0.8962], ["H", 0.6666, 0.7329, 0.8277]]}, "definitions": "The barrier for holes is the channel's valence edge less the insulator's, and that for electrons is the insulator's conduction edge less the channel's. By our own rule, the glass's valence edge passes over one filled level for every 20 anions, which in oxides usually puts it 0.2 to 0.7 eV under the highest, and with nitrogen can put it further. Its conduction edge passes over up to as many empty levels that are spread over fewer than ten atoms.", "run_times": ["r²SCAN and HSE06 on the channel in our DFT code, 2 runs (3 to 12 atoms): 8 to 30 s each on 16 vCPUs (AMD EPYC, Intel Xeon).", "melt, quench and vibrations of the glass with PET-MAD, 6 runs (110 atoms): 2,249 to 2,726 s each on 4 vCPUs (AMD EPYC).", "r²SCAN relaxation of the glass in our DFT code, 6 runs (110 atoms): 255 to 842 s each on 16 vCPUs (AMD EPYC).", "levels of the glass in our DFT code, once with HSE06 and twice with dielectric-dependent PBE0, 6 runs (110 atoms): 584 to 987 s each on 16 vCPUs (AMD EPYC, Intel Xeon).", "melt and quench of the film with PET-MAD, 16 runs (125 atoms): 1,835 to 2,173 s each on 4 vCPUs (AMD EPYC).", "relaxation of the sheet on the film with PET-MAD and D3, 16 runs (161 atoms): 470 to 1,150 s each on 4 vCPUs (AMD EPYC).", "r²SCAN+rVV10 relaxation of the stack in our DFT code, 16 runs (161 atoms): 101 to 200 s each on 16 vCPUs (AMD EPYC, Intel Xeon)."]}